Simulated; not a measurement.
{"formula": "BaCe2ZnS5", "space_group": "I4/mcm", "property": "surface energy and band edges", "of": {"face": "(1 0 1)", "termination": "half a plane of S, with S at 0.10 Å and Ce at 1.15 Å beneath it as cut"}, "method": {"name": "r²SCAN on a slab", "program": "dft", "known_error": "Magnets with a gap are untested, and on ten faces of other crystals ionisation energies were on average 0.8 eV too low in r²SCAN and 0.4 eV off in HSE06, and up to 1.7 and 1.1 too low."}, "notes": ["The slab was started in the crystal's magnetic order, and no other was tried at the face.", "Its f electrons can settle in other orbitals than the crystal's, which isn't checked directly. In our tests that moved a metal's surface energy by about 0.1 J/m², and made an oxide's far too high.", "The band edges are the crystal's own, and leave out the face's states in the gap.", "The moments are sizes, for each element's outermost atoms, however deep those lie. Each is within a sphere whose radius is about 0.4 of its atom's shortest bond, so a change in that bond at the face changes the value by that alone.", "The cut leaves half of one plane on each side, and a face that ends in a whole plane can have very different values.", "The slab's atoms weren't shaken in DFT, so any distortion that orders the orbitals at the face may have been missed. In our tests with a U on six faces whose ions have a choice of orbitals, shaking lowered two surface energies, by 12 and 23%.", "The slab is bare and stoichiometric. A learned potential (PET-OMat) chose its cut and starting positions, from which r²SCAN relaxed it, with its middle held. A reconstruction may have been missed.", "The remaining notes are on the crystal's structure and ground state.", "r²SCAN leaves the 4f electron of trivalent Ce at the Fermi level, which can make an insulator a metal. A partly filled 4f shell has several states in r²SCAN, and a calculation can end in one that is up to 0.1 eV per atom above the lowest.", "Beside the open 4f shell of trivalent Ce, Eu or Yb, the gap in r²SCAN usually opens at the 4f levels, and was 4 to 8 times too narrow in our tests on five oxides.", "r²SCAN can choose the wrong magnetic order, or give one to a crystal that really has none."], "caution": "Some of these results are doubtful; see the notes after them.", "structure": {"cell": {"a": 7.925, "c": 13.652}, "sites": [["Ba", "4a", 0, 0, 0.25], ["Ce", "8h", 0.1625, 0.6625, 0], ["Zn", "4b", 0, 0.5, 0.25], ["S", "4c", 0, 0, 0], ["S", "16l", 0.15, 0.65, 0.3643]], "relaxed_in": "r²SCAN", "starting_structure": "a measured one from the Crystallography Open Database", "slab": {"atoms": 108, "thickness_A": 20.6, "surface_cell": {"a": 8.83, "b": 14.25, "gamma": 97.1}}}, "values": {"surface_energy_J_per_m2": 0.7, "ionisation_energy_eV": 4.79, "electron_affinity_eV": 4.23, "gap_at_face_eV": 0.2, "filled_surface_states_above_valence_top_eV": 0.37, "tensile_surface_stress_averaged_over_directions_N_per_m": 0.0, "outer_atoms_move_out_from_slab_middle_A": {"S": 0.01}, "moment_within_spheres_of_topmost_atoms_μB": {"Ce": 0.99}, "their_moment_within_spheres_in_the_crystal_μB": {"Ce": 0.98}}, "ground_state": {"method": "r²SCAN", "program": "dft", "energy_above_hull_meV_per_atom": 3, "magnetic_order": "ferromagnetic", "kind_of_order_is_decided_in_this_method": false}, "notes_on_the_results": {"notes": ["Those differ slightly, which adds to the error of any difference between the runs, and can by itself fail a check.", "A calculation of the band edges in HSE06 failed.", "The cut breaks 9.6 Ce–S (2.92 to 3.13 Å), 8.0 Ba–S (3.40 to 3.41 Å) and 3.2 Zn–S (2.29 Å) bonds per nm², besides 1.6 Ce–Ce (3.64 Å) contacts, for the two new faces together.", "Another cut of this face, which the learned potential puts about as low or lower, wasn't calculated to the end or failed a check.", "The remaining notes are on the crystal's structure and ground state.", "The magnetic order is undecided, since the lowest states are too close to rank with confidence.", "The gap depends on the order: in r²SCAN and on the same k-points, another state, with opposed spins and no net moment, has a gap that is 0.16 eV wider.", "A distortion to a lower symmetry strains the crystal by up to 0.3% and shifts atoms by up to 0.05 Å, which is averaged out in the structure that is given."]}, "run_times": {"this_property": ["The learned potential PET-OMat, first guess at the structure, which DFT may not use (18 atoms): 12 s on 4 vCPUs (AMD EPYC).", "The learned potential PET-OMat, screening and relaxations of candidate slabs, 3 runs (at most 96 atoms): from 53 s (1 face) to 2.9 min (12 faces) on 16 vCPUs, summing to 5.4 min.", "r²SCAN relaxation in a fixed cell, with its SCF unconverged (72 atoms, 6 k-points, spin-polarised, cell with vacuum): 25 min on 16 vCPUs (AMD EPYC).", "r²SCAN relaxation in a fixed cell, unfinished (72 atoms, 6 k-points, spin-polarised, cell with vacuum): 5.0 h on 32 vCPUs (Intel Xeon).", "r²SCAN single point, 15 runs (spin-polarised): from 26 s (36 atoms, 40 k-points) to 18 min (90 atoms, 12 k-points, cell with vacuum) on 16 vCPUs (AMD EPYC), summing to 1.7 h.", "r²SCAN single point, 2 runs (90 atoms, 35 k-points, spin-polarised, cell with vacuum): 11 to 20 min each on 32 vCPUs (AMD EPYC).", "r²SCAN single point, 2 runs (18 atoms, spin-polarised): 1.7 min (80 k-points) and 9.3 min (490 k-points) on 16 vCPUs.", "r²SCAN relaxation in a fixed cell, 6 runs (spin-polarised, cell with vacuum): from 6.5 min (54 atoms, 6 k-points, 7 steps) to 15 min (108 atoms, 6 k-points, 7 steps) on 16 vCPUs (AMD EPYC), summing to 56 min.", "r²SCAN relaxation in a fixed cell (90 atoms, 20 k-points, spin-polarised, cell with vacuum, 5 steps): 15 min on 32 vCPUs (Intel Xeon).", "r²SCAN single point with band energies, 2 runs (bands at 17 k-points, spin-polarised, cell with vacuum): 11 min (108 atoms, 8 k-points) and 21 min (90 atoms, 12 k-points) on 16 vCPUs (AMD EPYC).", "r²SCAN single point with band energies (90 atoms, 35 k-points, bands at 17 k-points, spin-polarised, cell with vacuum): 13 min on 32 vCPUs (AMD EPYC).", "HSE06 single point (18 atoms, 16 k-points, spin-polarised): 18 min on 16 vCPUs (AMD EPYC).", "r²SCAN single point with band energies, 2 runs (18 atoms, bands at 1 k-point, spin-polarised): 85 s (16 k-points) and 2.7 min (48 k-points) on 4 vCPUs (AMD EPYC).", "HSE06 single point, with its SCF unconverged, 6 runs (spin-polarised, cell with vacuum): from 15 min (54 atoms, 6 k-points) to 1.8 h (72 atoms, 4 k-points) on 32 vCPUs, summing to 4.4 h.", "Together these used 398 vCPU-hours.", "These runs were for 5 cuts of its faces together."]}}